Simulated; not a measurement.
{"formula": "Ta6GaSb", "space_group": "Pm-3", "property": "Mössbauer parameters", "of": {"nucleus": "121Sb"}, "method": {"name": "r²SCAN", "program": "dft", "known_error": "In our tests its isomer shifts missed 16 measured ones by 0.5 mm/s on average, and its quadrupole couplings missed 83 measured ones of various elements, three of them Sb's, by 10% in the median."}, "notes": ["The parameters are for atoms at rest. Velocities are for the γ ray of 37.13 keV.", "The isomer shift is against InSb, from the density at the nucleus by a straight line that is fitted to the measured shifts of 16 sites. In our tests that line put InSb itself at +0.47 mm/s, and not at zero. How well it ranks similar crystals hasn't been tested.", "The values leave out spin–orbit coupling."], "structure": {"cell": {"a": 5.223}, "sites": [["Ta", "6f", 0.2487, 0, 0.5], ["Ga", "1a", 0, 0, 0], ["Sb", "1b", 0.5, 0.5, 0.5]], "relaxed_in": "r²SCAN", "starting_structure": "a calculated one, made by putting other elements into a structure from the Materials Project or the Crystallography Open Database and relaxing it with the learned potential PET-OMat"}, "values": {"sites": {"Sb": {"isomer_shift_mm_per_s": 3.7, "quadrupole_coupling_mm_per_s": 0}}}, "ground_state": {"method": "r²SCAN", "program": "dft", "energy_above_hull_meV_per_atom": 76, "magnetic_order": "none"}, "notes_on_the_results": {"notes": ["By Löwdin's projections, Sb's valence shell holds 1.37 s and 3.51 p electrons. These counts move charge from anions to cations, so they compare only between sites with like neighbours, and to about 0.03 electron. In a few test crystals an s electron was worth about −19 mm/s of shift, and a p electron +1."]}, "run_times": {"this_property": ["r²SCAN single point with electric field gradients (8 atoms, 2,662 k-points): 5 s on 16 vCPUs (AMD EPYC).", "r²SCAN single point with electric field gradients (8 atoms, 1,372 k-points): 36 s on 4 vCPUs (Intel Xeon).", "r²SCAN single point (8 atoms, 686 k-points): 26 s on 4 vCPUs (Intel Xeon).", "Together these used 5.5 vCPU-minutes."]}}